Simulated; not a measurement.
{"formula": "Ta3V3Pt2", "space_group": "R32", "property": "magnetic moments under pressure", "method": {"name": "r²SCAN, from cells of slightly less and more volume with the shape and atoms relaxed, at 0 K", "program": "dft", "known_error": "In our tests of r²SCAN on three strongly magnetic metals, the net moment's fall with pressure was within 12% of the measured one in two of them, but three times too small in YFe₂, and in 29 crystals whose d ln m/d ln V was 1 or more, another meta-GGA found no magnetic order in half, and typically differed by a factor of two in the rest."}, "notes": ["The values leave out spin–orbit coupling.", "The remaining notes are on the crystal's structure and ground state.", "r²SCAN can give a metal moments that are too large, or that the real one lacks, and can choose the wrong order."], "caution": "The crystal's structure or ground state is in some doubt; see the notes after the results.", "structure": {"cell": {"a": 7.043, "c": 8.716}, "sites": [["Ta", "9d", 0.2569, 0, 0], ["V", "9e", 0.7583, 0, 0.5], ["Pt", "6c", 0, 0, 0.247]], "relaxed_in": "r²SCAN", "starting_structure": "a calculated one from the Open Quantum Materials Database"}, "values": {"log_moment_slope_with_log_volume": 3.69, "hydrostatic_bulk_modulus_GPa": 223}, "ground_state": {"method": "r²SCAN", "program": "dft", "energy_above_hull_meV_per_atom": 6, "magnetic_order": "ferrimagnetic"}, "notes_on_the_results": {"notes": ["With 2% less and more volume (steps of 0.02 in ln V), and the shape and atoms relaxed, in the same magnetic order, the pressure changes by +4.67 and −4.26 GPa, which is a bulk modulus of 223 GPa. Each 1% of volume changes a by 0.32% and c by 0.35%.", "The integral of the spin density's size, which is 0.41 μB per atom, changes by −7.18% when squeezed and by +7.57% when stretched, so d ln m/d ln V is 3.69. The net moment changes by −0.024 and +0.036 μB per formula unit.", "The remaining notes are on the crystal's structure and ground state.", "A non-collinear magnetic order, of which none was calculated, is likely to be lower."]}, "run_times": {"this_property": ["r²SCAN relaxation in a fixed cell, 7 runs (8 atoms, 700 k-points, spin-polarised): from 35 s (1 step) to 88 s (4 steps) on 16 vCPUs (AMD EPYC), summing to 7.9 min."]}}